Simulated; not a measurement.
{"formula": "NaFe2Mo3O12", "space_group": "P-1", "property": "magnetic ground state among collinear orders", "method": {"name": "r²SCAN+U (U = 2.5 eV on Fe and 2.7 eV on Mo)", "program": "dft", "known_error": "On oxides and halides with a U in our tests, it told rightly whether a magnet has a net moment or is an antiferromagnet in 158 of 184, missed measured ordered moments by 0.3 μB on average, and gave an order to 10 of 11 that really have none. Its competing phases and elements may have used any of our builds. Put on one zero, their energies agreed within 0.13 meV per atom in nine of ten, but about one magnetic run in fifty ended in another state."}, "notes": ["The moments are spins alone, and a site's is that within a sphere whose radius is about 0.4 of its atom's shortest bond.", "A label such as Fe1 counts that element's sites, in the structure's order.", "In our tests on oxides, the gap in r²SCAN with a U missed measured ones by 0.5 eV on average, and was about as often too wide as too narrow."], "caution": "Some of these results are doubtful; see the notes after them.", "structure": {"cell": {"a": 6.914, "b": 7.022, "c": 11.153, "alpha": 79.75, "beta": 84.14, "gamma": 80.85}, "sites": [["Na", "2i", 0.1566, 0.4241, 0.145], ["Fe", "2i", 0.1877, 0.8291, 0.4918], ["Fe", "2i", 0.2288, 0.22, 0.8845], ["Mo", "2i", 0.2427, 0.901, 0.1474], ["Mo", "2i", 0.275, 0.2949, 0.5454], ["Mo", "2i", 0.2939, 0.7123, 0.8161], ["O", "2i", 0.0654, 0.7509, 0.1283], ["O", "2i", 0.1172, 0.1357, 0.5095], ["O", "2i", 0.1659, 0.7622, 0.6844], ["O", "2i", 0.1855, 0.1462, 0.0681], ["O", "2i", 0.1972, 0.5046, 0.9113], ["O", "2i", 0.2097, 0.5336, 0.4709], ["O", "2i", 0.2301, 0.9151, 0.3009], ["O", "2i", 0.2572, 0.2924, 0.7063], ["O", "2i", 0.255, 0.9293, 0.8863], ["O", "2i", 0.4583, 0.3485, 0.2205], ["O", "2i", 0.4826, 0.7918, 0.5], ["O", "2i", 0.4833, 0.7947, 0.1043]], "relaxed_in": "r²SCAN+U (U = 2.5 eV on Fe and 2.7 eV on Mo)", "starting_structure": "a measured one from the Crystallography Open Database"}, "values": {"magnetic_order": "antiferromagnetic", "kind_of_order_is_decided_in_this_method": true, "net_moment_μB_per_formula_unit": 0.0, "site_moments_μB": {"Fe1": [3.44, -3.44], "Fe2": [4.0, -4.0], "O1": [0.06, -0.06], "O4": [0.05, -0.05], "O5": [0.07, -0.07], "O8": [0.07, -0.07], "O9": [0.07, -0.07], "O12": [0.06, -0.06]}, "list_of_orders": [{"order": "spins opposed in none of the Fe1–Fe1 pairs at 3.28 Å, all of the Fe2–Fe2 pairs at 5.01 Å, all at 5.09 Å, none of the Fe1–Fe2 pairs at 5.42 Å and all of the Fe2–Fe2 pairs at 5.53 Å", "energy_meV_per_magnetic_atom": -1.7}, {"order": "spins opposed in none of the Fe1–Fe1 pairs at 3.28 Å, all of the Fe2–Fe2 pairs at 5.01 Å, all at 5.09 Å, none of the Fe1–Fe2 pairs at 5.42 Å and none of the Fe2–Fe2 pairs at 5.53 Å", "energy_meV_per_magnetic_atom": -1.2}, {"order": "spins opposed in all of the Fe1–Fe1 pairs at 3.28 Å, all of the Fe2–Fe2 pairs at 5.01 Å, all at 5.09 Å, none of the Fe1–Fe2 pairs at 5.42 Å and none of the Fe2–Fe2 pairs at 5.53 Å", "energy_meV_per_magnetic_atom": -1.1}, {"order": "parallel spins", "energy_meV_per_magnetic_atom": 0}, {"order": "the ground state's order (spins opposed in all of the Fe1–Fe1 pairs at 3.28 Å, all of the Fe2–Fe2 pairs at 5.01 Å, all at 5.09 Å, all of the Fe1–Fe2 pairs at 5.42 Å and all of the Fe2–Fe2 pairs at 5.53 Å)", "energy_meV_per_magnetic_atom": 2.3}]}, "ground_state": {"method": "r²SCAN+U", "program": "dft", "energy_above_hull_meV_per_atom": 5}, "notes_on_the_results": {"notes": ["By their coarse meshes of k-points, the list's energies can be several meV off.", "The crystal's relaxation moved far from the starting structure.", "Spins are opposed in all of the Fe1–Fe1 pairs at 3.26 Å. The spins form alternating (100) layers, 2.8 to 4.0 Å apart.", "This is the lowest state found from 36 collinear starts. The list's distances and energies, per Fe, are from rougher runs with fewer k-points, on the structure relaxed from parallel spins. With the two compared states relaxed and with the full k-points, this state lies 2.5 meV per Fe below parallel spins. The order that is lowest in the list has no final run to set against this one, so the pattern of the opposed spins is in doubt. The list leaves out further states, from −0.5 up.", "The electrons with a U may settle in several states, and this is the lowest that a search found in this cell."]}}